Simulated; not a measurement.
{"formula": "CaIn2Sn6", "space_group": "C2/m", "property": "orbital make-up of the electronic states", "method": {"name": "r²SCAN, with Löwdin's projections of the states", "program": "our DFT code", "known_error": "In our tests on 61 crystals, our DFT code and VASP agreed within 0.05 eV on a centre and 1 point on a share nine times in ten, but another choice of orbitals often changes a share by 10 to 60% of itself, and typically moves a centre by 0.1 eV, or by 0.3 for an early metal's d and 0.7 for a metal's p."}, "notes": ["Our DFT code projects the states on free atoms' orbitals, made orthogonal by Löwdin's method, and our own script averages over energy, so counts and shares are approximate.", "A shell's centre is the mean energy of the middle 80% of its filled states, over all its element's atoms, and its marks are the means around their 10% and 90% points. Its count includes its share of the bonds, so a formally empty shell has one too.", "Energies are from the Fermi level, and states are counted down to −17 eV. A shell may have gaps between its marks, so its centre is a mean and needn't be a level. Weight in a distant band can pull a mark far out, and the centre too.", "Densities of states are of both spins, and are converged to about 5%, except beside narrow peaks and in dips. Those at the Fermi level are averaged over about 0.1 eV, so beside a steep edge they take in its tail.", "The rest of the states lies in shells that aren't named, such as most elements' outer s, or in no orbital, as between the atoms. Most metals' empty p shells aren't projected on, so their neighbours' counts and shares take in part of that weight.", "The empty d shell of Ca is projected on for the shares, and not for the counts.", "The d shell of Ca is wide enough to take in part of the neighbours' states, so its weight at the Fermi level can be too high.", "These states are calculated without spin–orbit coupling, which would split In 5p and Sn 5p.", "The remaining notes are on the crystal's structure and ground state.", "r²SCAN puts grey tin, the reference for Sn, about 0.1 eV per atom too far below white tin, the metal (against the real difference in Mehl et al., arXiv:2010.07168). So a metal's formation energy can be about 0.1 eV too high for each Sn atom, as our fit to measured intermetallics also finds, with a wide scatter. That changes its energy above the hull only where elemental Sn is a competing phase."], "structure": {"cell": {"a": 6.732, "b": 16.27, "c": 4.761, "beta": 108.87}, "sites": [["Ca", "2a", 0, 0, 0], ["In", "4h", 0, 0.1594, 0.5], ["Sn", "4i", 0.3645, 0, 0.6871], ["Sn", "8j", 0.1607, 0.3314, 0.8379]], "relaxed_in": "r²SCAN", "starting_structure": "a calculated one from the Alexandria database"}, "values": {"filled_shells": {"In 5s": {"electrons_per_atom": 1.4, "centre_eV": -4.79, "lower_mark_eV": -8.3, "upper_mark_eV": -1.1}, "In 5p": {"electrons_per_atom": 1.8, "centre_eV": -3.55, "lower_mark_eV": -8.7, "upper_mark_eV": -0.6}, "Sn 5s": {"electrons_per_atom": 1.6, "centre_eV": -6.79, "lower_mark_eV": -10.0, "upper_mark_eV": -2.2}, "Sn 5p": {"electrons_per_atom": 2.5, "centre_eV": -3.02, "lower_mark_eV": -7.8, "upper_mark_eV": -0.6}}, "states_at_the_fermi_level_per_eV_per_atom": 0.44, "mean_states_per_eV_per_atom_in_ranges_from_the_fermi_level": {"−1.5 to 0 eV": 0.49, "−0.3 to 0 eV": 0.43, "0 to 0.3 eV": 0.44, "0 to 1.5 eV": 0.5}, "shares_at_the_fermi_level_percent": {"Sn 5p": 60, "In 5p": 14, "Sn 5s": 9, "Ca 3d": 8, "In 5s": 6, "the rest": 4}, "states_at_the_fermi_level_per_eV_per_atom_of_its_element": {"Ca 3d": 0.3, "In 5s": 0.11, "In 5p": 0.27, "Sn 5s": 0.061, "Sn 5p": 0.39}}, "ground_state": {"method": "r²SCAN", "program": "our DFT code", "energy_above_hull_meV_per_atom": 142, "magnetic_order": "none"}, "notes_on_the_results": {"notes": ["Within 1.5 eV of the Fermi level the density of states, per eV and atom and averaged over about 0.1 eV, is highest (0.56) at −0.75 eV. Within 1.5 eV of the Fermi level it is lowest (0.43) at +0.05 eV."]}, "run_times": {"this_property": ["Our DFT code, r²SCAN single point with density of states, 2 runs (9 atoms, 288 k-points, 1,815-point k-mesh for the density of states): 40 to 85 s each on 16 vCPUs.", "Of these, the runs added for the analysis of the shells (methods run: r²SCAN) used 11 vCPU-minutes.", "Of these, the runs added for the analysis of the Fermi level (methods run: r²SCAN) used 23 vCPU-minutes.", "A calculation may also rest on runs that weren't added for it."]}}